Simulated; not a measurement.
{"property": "formation energy and charge levels of a defect in a 2D semiconductor or insulator", "host": "monolayer MoSe₂ (2H)", "formula": "MoSe2", "defect": "an adatom of F", "symbol": "F_ad", "series": ["Adatoms on monolayer MoSe₂, with what is put in changing", "Monolayers with F as an adatom, with the host changing"], "method": "Plane-wave PAW DFT in our DFT code, on a free-standing monolayer that repeats only in its plane, with no symmetry and no vibrations. r²SCAN+rVV10 made 81 rough relaxations in a cell of 48 sites at one k-point, from different sites, remade bonds, random moves and net spins, and from the lowest neutral shapes among 120 relaxations in the learned potential PET-MAD and in another. r²SCAN+rVV10 relaxed the lowest few at each charge in the main cell of 108 sites at Γ, and HSE06, which has no dispersion here, relaxed the lowest few of those, and each charge's shape at the next. r²SCAN+rVV10 also tried HSE06's lowest. rev-vdW-DF2 relaxed only r²SCAN+rVV10's lowest, or failing that HSE06's. Each of these three functionals has its own lattice, which is held. Forces were brought under 0.025 eV/Å. The charges from −2 to +2 were tried. The screened hybrid is a single point on HSE06's structure. It is r²SCAN with a share of exact exchange that follows the sheet's calculated screening, from 6% at short range to 100% at long range. Spin–orbit coupling is only in the values that name it, which are single points with any moment along the normal. Each listed charge's lowest state in the main cell was tested by our DFT code's search for lower electronic states. A charged cell is corrected to a lone defect by our own form of the dielectric-slab correction (after Komsa and others, Phys. Rev. X 4, 031044), with r²SCAN+rVV10's static polarisabilities and the far atoms' potentials. The large cell has 243 sites.", "lab_check_and_known_error": "This kind missed its lab check for levels, sites and ionisation energies, and passed it for the type of doping. The levels were measured by tunnelling in Mo and W dichalcogenides on substrates, while these sheets are free, and are themselves uncertain by 0.1 to 0.35 eV. With spin–orbit shifts added, HSE06's one-electron levels missed 21 measured depths by 0.30 eV on average (14% of the gap, against a mark of 10%), mostly by being shallower, and ordered 87% of clearly different pairs rightly. Its charge transition levels missed 12 by 0.29 eV (15%), the screened hybrid's by 0.27 (14%), and both ordered only 55% rightly. HSE06 had the measured type of doping in 24 of 26 cases, and the site, shape or spin in 10 of 14, some of them measured on thicker crystals, and two hosts' ionisation energies missed by 3% on average. Before doubtful measurements were set aside those were 25 of 29, 10 of 15 and, for three hosts, 6%. No formation energy was checked against a measurement. In r²SCAN+rVV10, and mostly in Mo and W dichalcogenides, a cell about twice as large moved formation energies and levels by 0.02 eV on average (under 1% of the mean energy or gap), though a shallow carrier's can move by 0.2. In that functional VASP repeated 49 formation energies to 0.02 eV on average (0.7% of their mean size), and 99 levels to under 0.01 eV (0.3% of the gap). In 59 cases from across this kind, a search with three times the starts found an HSE06 state that was over 0.1 eV lower (4% of a typical gap) at 10 of 195 charges, by up to 0.85 eV, though at none in a Mo or W dichalcogenide.", "definitions": "A defect counts as named while its guests stay near their sites and no other atom leaves its own by most of a bond. Other defects of the same atoms, such as swaps, weren't searched in full. Charge transition levels are thermodynamic, between the lowest shapes and spins found at each charge, and include the weakly screened energy of charging a sheet in vacuum. Of the band gaps, only the screened hybrid's and G₀W₀'s have that energy too, so a level just beyond another method's edge (a negative depth) can be inside a free sheet's gap. The screened hybrid's depths can be a few tenths of an eV too large, as its gap is mostly wider than G₀W₀'s and lacks spin–orbit coupling. A substrate or a dielectric would narrow the gap, and make donors and acceptors shallower. A carrier spreads over the cell if its mean weight on the outer half of the atoms is over 60% of that on all. A charge that is only such a carrier isn't counted, and a method that doesn't hold a charge has no value for its levels. A defect that is positive at mid-gap acts as a donor, and one that is negative as an acceptor, while a neutral one may still be a deep trap. There two charges are given where a level lies within 0.1 eV, and a neutral defect's spread carrier counts as given up. The screening length is 2π times the in-plane polarisability. One-electron levels are Kohn–Sham eigenvalues above that method's valence band, aligned by the far atoms with no charge correction. They're among the ten bands on either side of the last filled one, less those that spread over the cell. Without spin or spin–orbit coupling each holds two electrons. HSE06's solid reservoirs have r²SCAN+rVV10's cells, which are scaled to its own minimum unless they hold layers, chains or molecules. In a limit that is rich in one of the host's elements, the monolayer sets the other's, and no further compound is considered. A method in which the monolayer is unstable against its elements has no such limits. Heights count from the bent sheet, and nearest atoms are in Å from the defect's middle, with z along the normal. Moments are Hirshfeld's. A small v is a vacancy.", "notes": ["At the charge +2, r²SCAN+rVV10 didn't hold a further hole at the defect.", "At the charge -2, r²SCAN+rVV10 didn't hold a further electron at the defect."], "host_values": {"lattice_constants_Å": {"HSE06": [3.281], "r²SCAN+rVV10": [3.304], "rev-vdW-DF2": [3.304]}, "bonds_in_HSE06_Å": {"Mo–Se": [2.51]}, "band_gap_eV": {"HSE06": 1.98, "screened hybrid": 2.44, "r²SCAN+rVV10": 1.57, "rev-vdW-DF2": 1.49, "r²SCAN+rVV10 with spin–orbit coupling": 1.46, "G₀W₀ from r²SCAN, on HSE06's structure": 2.18}, "valence_band_from_the_vacuum_eV": {"HSE06": -5.72, "screened hybrid": -5.99, "r²SCAN+rVV10": -5.58, "rev-vdW-DF2": -5.53, "r²SCAN+rVV10 with spin–orbit coupling": -5.48}, "static_screening_length_in_r²SCAN+rVV10_Å": 49.5, "carriers_trapped_by_the_perfect_sheet": {"about": "In the same cells and methods, the sheet with no defect was searched for a pair of holes or of electrons that traps itself, from joined atoms and broken bonds, and in HSE06 for a single carrier, from a few distortions. A positive depth means that they are lower trapped than in the band, and a negative one that the state is metastable. No barrier to trapping was calculated, and none of this was checked against a measurement.", "states": [{"carriers": "an electron", "structure_in_HSE06": "No bond is made or broken. The largest moment is 0.53 μB, on Mo.", "transition": "(0/-1)", "below_the_conduction_band_eV": {"HSE06": -0.29, "screened hybrid": -0.07}}]}, "formation_energy_eV_per_formula_unit": {"HSE06": -2.31, "r²SCAN+rVV10": -2.05, "rev-vdW-DF2": -1.85}}, "formation_energy_when_neutral_eV": {"from F₂ gas": {"HSE06": -0.47, "r²SCAN+rVV10": -0.72, "rev-vdW-DF2": -0.77, "r²SCAN+rVV10 in the large cell": -0.72}}, "energy_released_as_the_free_neutral_atom_joins_the_sheet_eV": {"HSE06": 1.25, "r²SCAN+rVV10": 1.58, "rev-vdW-DF2": 1.95, "r²SCAN+rVV10 in the large cell": 1.58}, "charge_with_the_Fermi_level_at_mid_gap": {"HSE06": "0 or -1", "screened hybrid": "0 or -1", "r²SCAN+rVV10": "0 or -1", "rev-vdW-DF2": "-1"}, "charges_stable_within_the_gap": {"HSE06": [1, 0, -1], "screened hybrid": [1, 0, -1]}, "charge_transition_levels": [{"transition": "(+1/0)", "from_the_vacuum_eV": {"HSE06": -5.27, "screened hybrid": -5.38, "r²SCAN+rVV10": -5.38, "rev-vdW-DF2": -5.45, "r²SCAN+rVV10 with spin–orbit coupling": -5.38, "r²SCAN+rVV10 in the large cell": -5.38}, "above_the_valence_band_eV": {"HSE06": 0.45, "screened hybrid": 0.6, "r²SCAN+rVV10": 0.2, "rev-vdW-DF2": 0.08, "r²SCAN+rVV10 with spin–orbit coupling": 0.1, "r²SCAN+rVV10 in the large cell": 0.2}, "below_the_conduction_band_eV": {"HSE06": 1.52, "screened hybrid": 1.83, "r²SCAN+rVV10": 1.37, "rev-vdW-DF2": 1.41, "r²SCAN+rVV10 with spin–orbit coupling": 1.36, "r²SCAN+rVV10 in the large cell": 1.37}}, {"transition": "(0/-1)", "from_the_vacuum_eV": {"HSE06": -4.81, "screened hybrid": -4.85, "r²SCAN+rVV10": -4.87, "rev-vdW-DF2": -5.0, "r²SCAN+rVV10 with spin–orbit coupling": -4.87, "r²SCAN+rVV10 in the large cell": -4.88}, "above_the_valence_band_eV": {"HSE06": 0.91, "screened hybrid": 1.13, "r²SCAN+rVV10": 0.71, "rev-vdW-DF2": 0.53, "r²SCAN+rVV10 with spin–orbit coupling": 0.61, "r²SCAN+rVV10 in the large cell": 0.7}, "below_the_conduction_band_eV": {"HSE06": 1.06, "screened hybrid": 1.3, "r²SCAN+rVV10": 0.86, "rev-vdW-DF2": 0.96, "r²SCAN+rVV10 with spin–orbit coupling": 0.85, "r²SCAN+rVV10 in the large cell": 0.87}}], "agreement_of_the_methods": "HSE06, r²SCAN+rVV10 and rev-vdW-DF2 agree on the sign of the formation energy from the elements, and span 0.30 eV, or 39% of the largest. HSE06, screened hybrid, r²SCAN+rVV10 and rev-vdW-DF2 agree on its charge at mid-gap, though a level lies close to there. From the vacuum, the 4 functionals' (+1/0) levels span 0.18 eV, or 9% of HSE06's gap. From the vacuum, the 4 functionals' (0/-1) levels span 0.19 eV, or 10% of HSE06's gap.", "states": [{"charge": 1, "method": "HSE06", "net_spin_μB": 0, "structure": "One F lies 1.50 Å beyond the sheet's outer plane of atoms, in line with a site of Se along the normal, with 1 Se at 1.75 Å.", "Bader_charges_e": ["F -0.61"], "one_electron_levels_in_the_gap_eV": {"HSE06": ["1.57: empty, 46% on Se, 41% on Mo, 13% on F"], "r²SCAN+rVV10 with spin–orbit coupling": ["0.94 (×2): empty"]}, "charge_correction_eV": 0.7, "nearest_atoms": ["F 0.00 0.00 3.15", "Se 0.00 0.00 1.40", "Se -1.66 -2.88 1.67", "Se -3.32 0.00 1.67", "Se 1.67 -2.88 1.67", "Se -1.66 2.88 1.67", "Se 1.66 2.88 1.68", "Se 3.33 0.00 1.67", "Mo 0.00 -2.00 0.02", "Mo -1.73 1.00 0.02", "Mo 1.74 1.00 0.02"]}, {"charge": 0, "method": "HSE06", "net_spin_μB": 1, "structure": "One F lies 1.73 Å beyond the sheet's outer plane of atoms, leaning from its nearest atom, with 1 Se at 1.96 Å.", "largest_moments_μB": ["Mo 0.37", "F 0.27", "Se 0.25"], "Bader_charges_e": ["F -0.61"], "one_electron_levels_in_the_gap_eV": {"HSE06": ["1.21: down, empty, 41% on Se, 39% on Mo, 20% on F"], "r²SCAN+rVV10 with spin–orbit coupling": ["0.61: empty"]}, "nearest_atoms": ["F 0.00 0.00 3.39", "Se -0.77 0.44 1.65", "Se 2.51 0.46 1.66", "Se 0.86 -2.40 1.66", "Mo 0.86 1.41 0.03", "Mo -0.79 -1.44 0.03", "Se 0.84 3.31 1.67", "Se -2.45 -2.38 1.67"], "next_states_found": [{"higher_by_eV": {"HSE06": 0.45}, "net_spin_μB": 1, "structure": "One F lies 1.64 Å beyond the sheet's outer plane of atoms, in a hollow, with 3 Se at 2.49 (×2) and 2.50 Å. No covalent bond's length joins the F to the sheet."}]}, {"charge": -1, "method": "HSE06", "net_spin_μB": 0, "structure": "One F lies 1.70 Å beyond the sheet's outer plane of atoms, in a hollow, with 3 Se at 2.52 Å. No covalent bond's length joins the F to the sheet.", "Bader_charges_e": ["F -0.78"], "one_electron_levels_in_the_gap_eV": {"HSE06": [], "r²SCAN+rVV10 with spin–orbit coupling": []}, "charge_correction_eV": 0.84, "nearest_atoms": ["F 0.00 0.00 3.35", "Se 0.00 -1.88 1.67", "Se -1.63 0.94 1.67", "Se 1.63 0.94 1.67", "Mo -1.63 -0.94 0.01", "Mo 1.63 -0.94 0.01", "Mo 0.00 1.89 0.01"]}], "run_times": ["r²SCAN+rVV10 single point in our DFT code (48 atoms): 16 s on 4 vCPUs (AMD EPYC).", "r²SCAN+rVV10 rough relaxations of the search, up to eight in turn, in our DFT code, 16 runs (49 atoms): 93 to 1,952 s each on 4 vCPUs (AMD EPYC, Intel Xeon).", "relaxations with a learned potential, and not DFT (49 atoms): 11 s on one shared H100.", "relaxations with the learned potential PET-MAD, and not DFT (49 atoms): 105 s on 16 vCPUs (Intel Xeon).", "r²SCAN+rVV10 single point in our DFT code, 5 runs (108 to 109 atoms): 37 to 86 s each on 16 vCPUs (AMD EPYC).", "r²SCAN+rVV10 relaxation in our DFT code, 7 runs (109 atoms): 56 to 790 s each on 16 vCPUs (AMD EPYC, Intel Xeon).", "HSE06 single point in our DFT code (108 atoms): 20 s on one H200.", "HSE06 relaxation in our DFT code, 6 runs (109 atoms): 13 to 23 s each on one H200.", "HSE06 relaxation in our DFT code (109 atoms): 33 s on one H100.", "HSE06 search for a lower electronic state in our DFT code, 2 runs (109 atoms): 62 to 66 s each on one H200.", "r²SCAN+rVV10 search for a lower electronic state in our DFT code, 3 runs (109 atoms): 248 to 667 s each on 16 vCPUs (AMD EPYC).", "screened hybrid single point in our DFT code (108 atoms): 43 s on one H200.", "screened hybrid single point with a search for a lower electronic state in our DFT code, 2 runs (109 atoms): 48 to 50 s each on one H200.", "rev-vdW-DF2 single point in our DFT code (108 atoms): 37 s on 16 vCPUs (AMD EPYC).", "rev-vdW-DF2 relaxation with a search for a lower electronic state in our DFT code, 3 runs (109 atoms): 60 to 252 s each on 16 vCPUs (AMD EPYC).", "r²SCAN+rVV10 spin–orbit single point in our DFT code (108 atoms): 20 s on one H200.", "r²SCAN+rVV10 spin–orbit single point with a search for a lower electronic state in our DFT code (109 atoms): 28 s on one H100.", "r²SCAN+rVV10 single point in our DFT code (243 atoms): 16 s on one H100.", "r²SCAN+rVV10 relaxation in our DFT code, 3 runs (244 atoms): 21 to 23 s each on one H200.", "screened hybrid single point with a search for a lower electronic state in our DFT code (109 atoms): 123 s on one H100.", "r²SCAN+rVV10 spin–orbit single point with a search for a lower electronic state in our DFT code, 2 runs (109 atoms): 26 to 46 s each on one H200.", "HSE06 search for a lower electronic state in our DFT code (109 atoms): 79 s on one H100."]}